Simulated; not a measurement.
{"title": "Selective deposition: a molecule's loss from a full layer of pyridine on bare cubic TaN(100), distorted, by H₂O [water]", "notation": "A star marks what is bound to the surface. Where an atom or a bond is called the face's, it may be the layer's.", "scope": "Only a few sorts of loss were searched, and “the by-product” is whatever leaves the layer. The co-reactant has to react within the layer. Any that splits elsewhere on the metal and diffuses in is left out. No other isomer of what leaves was searched.", "series": [{"series": "Selective deposition: a molecule's loss from a layer of pyridine on each surface, by H₂O [water]", "what_changes": "the surface"}, {"series": "Selective deposition: a molecule's loss from a layer of each inhibitor on bare cubic TaN(100), distorted, by H₂O [water]", "what_changes": "the inhibitor"}, {"series": "Selective deposition: a molecule's loss from a layer of pyridine on bare cubic TaN(100), distorted, by each co-reactant", "what_changes": "the co-reactant"}], "method": {"slab": "The slab was cut from the bulk crystal, with 3 atomic layers. The lowest is held at the bulk's places. The best arrangements from annealing with the learned potential PET-MAD-S were at most 0.01 eV lower in DFT. It carries a layer of C₅H₄N from pyridine, held by C–Ta and N–Ta bonds (pyridine → C₅H₄N* + ½ H₂), with 8 in the cell, or 5.2 per nm². Learned potentials proposed that packing, and it's full by our own criterion. For each sort of loss up to three molecules were tried, from the half that the potential finds better held (or the nearest pairs, for a disulfide), and the easiest is given. A weaker one may go sooner, and the last ones later. For this record DFT relaxed all but the 32 held atoms of the slab's 176 (Ta₄₈C₄₀H₃₂N₅₆), in a periodic cell of 12.41 by 12.41 Å at 90° (1.54 nm²) that is 25 Å high.", "dft": "Plane-wave PAW DFT, with a cutoff of 540 eV (around which the plane waves fade out), a 3×3 mesh of k-points centred on Γ, Gaussian smearing of 0.2 eV and a dipole correction. Each gas is one molecule in a box, at the same cutoff. Structures were converged on r²SCAN+rVV10's own forces, to 0.03 eV/Å unless a doubt says otherwise, by our optimiser, in which a learned potential only chooses the next point. Each energy is then a single point with a search for lower electronic states, magnetic ones included. The values in optB88-vdW, rev-vdW-DF2 and RPBE are such single points on r²SCAN+rVV10's structures, and not those methods' own minima or saddles. RPBE has no dispersion term, so can put a state that dispersion binds, as it does a large adsorbed molecule, far too high.", "search_for_poses": "The bound state is the lowest unreacted one that the searches for reactions met, so only places near the reacting sites were tried.", "search_for_reactions": "The sorts of reaction were chosen by rule, from the molecule's groups and the face's sites. Each was searched with the potential PET-MAD (PET-MAD-S 1.6, learned from r²SCAN without spin), with D3(BJ) added, from many docked starts at a few sites of each kind, by climbing from half-made bonds and by driving them. It would flatten this face, so its forces on the face's atoms were shifted to vanish at DFT's structure. DFT followed the likeliest paths of the likeliest sorts, going by their tops and by how firmly their products are held. A product is its own path's, and a lower one may lie at another site. A saddle has a negative curvature in DFT, and was followed down on both sides. No barrier was searched for between the gas, the bound state and a path's own start. A lower path, or another reaction altogether, may exist.", "warnings": "The optimiser's points go through the program's interface for dynamics, which can warn of a trajectory's energy whenever the search jumps to an unrelated structure. A real change of electronic state at a given structure shows against its single point, and is then listed as a doubt.", "states": "All of these are r²SCAN+rVV10's, unless a key names another method. An atom's number is its place in the cell, and a bonded neighbour is any atom within about 1.3 times the sum of the covalent radii, which at a saddle can be a mere contact. Energies count from the surface before the step, with any arriving gas far away. An imaginary wavenumber is from DFT's curvature along a direction that the optimiser's model gave, so its size is a lower limit. Atoms' moments are Hirshfeld's. Where a molecule has no bound empty level, its LUMO is a state of its box. The dipole is the whole cell's, and is positive where its positive end is on top. Lists of vibrations hold the other atoms still, and so can give a smaller imaginary one. Positions are those of the molecule and the atoms that hold it, with the vacuum along +z."}, "known_errors": ["This method's transition states missed our check against measurements: r²SCAN+rVV10 put 18 of 19, mostly of small molecules on silicon and metals, lower against the gas than experiments do, and was off by 0.38 eV on average (76% of their mean size, or 3.7 decades in a rate at 250 °C), and rev-vdW-DF2 by 0.30 eV (59%). A second check judged r²SCAN+rVV10's mean errors by pass marks that we fixed beforehand. Its measurements are mostly of small molecules, and its desorptions mostly of weakly bound ones, near 200 K. The 55 free-energy barriers to desorption from metals were 22% off, mostly too high, which passes, but is no better than guessing one value for all (rev-vdW-DF2 was 30% off, mostly too low, and misses). Without Au and Ag r²SCAN+rVV10's error is 32%, which would miss. The 31 on bare oxides and graphite were 18% off, which passes (rev-vdW-DF2 was 29% off, and misses). The 20 prefactors of desorption were 1.5 decades off, mostly too high, which only just passes, but is no better than guessing one value for all. The 16 free-energy barriers to a first reaction on metals were 26% off, mostly too low, which misses (rev-vdW-DF2 was 26% off, mostly too low, and misses). The 14 free-energy barriers to a layer's decomposition on metals were 51% off, mostly too high, which misses, and is no better than guessing one value for all (rev-vdW-DF2 was 50% off, and misses). The worst was four times too high, in a perfect layer that left its fragments no free site, and 3 more layers gave no value. The 10 chances that a precursor reacts at a collision were 4.2 decades off, too high in 8, which misses, and is no better than guessing one value for all (rev-vdW-DF2 was 4.0 decades off, too high in 8, and misses). About half of those references are our estimates from the dose that saturates a face, whereas the calculation is for its best site. The 12 chances that H₂ or CH₄ reacts at a collision with a metal were 1.6 decades off, too high in 12, which passes (rev-vdW-DF2 was 1.0 decades off, too high in 10, and passes). The 43 full layers' densities were 27% off, which misses. On metals the outcome was right for 42 of 43 molecules that react on heating, and 18 of 27 that leave whole, which misses. Another 5 of its slowest cases hadn't ended. No rate was checked for a precursor of Mo, Ru or Hf, on a native oxide, or for any precursor on a layer.", "Outside the rates, energies are electronic ones, extrapolated to no smearing, with no zero-point, thermal or entropy terms and no spin–orbit coupling. They hold for this slab and coverage, and the slab's size wasn't varied for this case.", "The layer is one small, perfect patch, and its neighbours' rearranging adds noise to every energy. A molecule beside a gap, a step or an earlier loss may go much sooner. One that has made further bonds to the face or to its neighbours, which this layer leaves out, may go much later.", "These are calculated steps on ideal slabs, and no forecast of whether or where a film grows, even where the methods agree. A rule that we built on such steps called 22 of 50 published cases of selective deposition rightly (44%), where always saying “no selectivity” gets 25.", "The TaN(100) slab isn't in its lowest form. The values here count from the slab as it was prepared, unless they say otherwise. We didn't test whether a state has taken a lower form.", "Our TaN(100) has only three planes, which may be too few. "], "doubts": ["Real cubic TaN has vacancies. This perfect, thin slab distorts, which lifts one top N in four and lowers the energy by about 0.17 eV for each top Ta. That pattern is this cell's, not a measured one, and an adsorbate can change it.", "Some of these results are doubtful; see the notes after them."], "binding": {"reference": "The binding counts from another form of the surface, 0.18 eV below the prepared one in r²SCAN+rVV10, which was met in this search, so that the surface's own rearrangement isn't taken for binding. “The surface alone” below is that form, whose levels and dipole can differ from the prepared one's.", "value": {"quantity": "adsorption energy, which is negative where it binds. With its sign turned it's the barrier to desorption, if none lies in the way of adsorption", "eV": {"r²SCAN+rVV10": -0.14, "optB88-vdW": -0.09, "rev-vdW-DF2": -0.05, "RPBE": 0.37}, "agreement": "The slab's 3 methods with dispersion agree on the sign, and span 0.09 eV, or 64% of r²SCAN+rVV10's value. RPBE, without dispersion, has the opposite sign to r²SCAN+rVV10."}, "held_by": "no bond or hydrogen bond, going by distances", "shortest_distances_Å": {"its H to the face's C": 2.32}, "states": {"the surface alone": {"bonded_neighbours_Å": {"C137": "H143 1.09, C138 1.39, C142 1.39", "H143": "C137 1.09"}, "bader_charges_e": {"C137": -0.03, "H143": 0.01}, "work_function_eV": 2.21, "dipole_e_Å": 0.92}, "the free molecule": {"bonded_neighbours_Å": {"O177": "H178 0.96, H179 0.96", "H178": "O177 0.96"}, "bader_charges_e": {"O177": -1.13, "H178": 0.57}, "homo_lumo_gap_eV": {"r²SCAN+rVV10": 7.22}}, "the bound molecule": {"bonded_neighbours_Å": {"C137": "H143 1.09, C138 1.39, C142 1.39", "H143": "C137 1.09", "O177": "H178 0.96, H179 0.96", "H178": "O177 0.96"}, "bader_charges_e": {"C137": -0.06, "H143": 0.01, "O177": -1.17, "H178": 0.57, "sum over the atoms from the gas": -0.02}, "work_function_eV": 2.54, "dipole_e_Å": 0.65}}, "vibrations": {"method": "r²SCAN+rVV10, harmonic, with imaginary wavenumbers written as negative", "moving_atoms": "H2O", "zero_point_energy_less_the_reactants_eV": 0.06, "wavenumbers_per_cm": [3809, 3738, 1645, 349, 294, 225, 122, 104, 89]}, "positions_Å": "C137 4.36 8.71 14.87; C138 4.35 8.02 13.66; C142 4.65 10.07 14.85; H143 4.13 8.20 15.80; O177 6.25 6.35 16.10; H178 5.83 7.12 15.71; H179 7.02 6.22 15.54"}, "reactions": [{"sort": "the group's replacement by the co-reactant", "equation": "C₅H₄N* + H₂O → pyridine + OH*", "reacting_bonds": {"where_the_path's_search_began": "at a Ta atom bonded to one C and five N, for the first molecule that was tried", "bonds_to_form": ["H178–C139"], "bonds_to_break": ["O177–H178"], "pairs_that_the_search_drew_together": ["O177–Ta66"], "bonds_free_to_break_or_stay": ["C139–Ta66", "N140–Ta67"]}, "outcome": "One saddle was found on the path. The product has a lower form, which a learned potential found and DFT relaxed, and the way to it wasn't calculated.", "doubts": ["Some of these results are doubtful; see the notes after them."], "reference": "Its energies count from another form of the surface, 0.18 eV below the prepared one in r²SCAN+rVV10.", "values": [{"quantity": "barrier, from the bound molecule to the highest saddle", "eV": {"r²SCAN+rVV10": 0.9, "optB88-vdW": 0.95, "rev-vdW-DF2": 0.96, "RPBE": 1.45}, "agreement": "The slab's 3 methods with dispersion span 0.06 eV, or 7% of r²SCAN+rVV10's value."}, {"quantity": "energy of the highest saddle, from the reactants apart", "eV": {"r²SCAN+rVV10": 0.76, "optB88-vdW": 0.86, "rev-vdW-DF2": 0.91, "RPBE": 1.82}, "agreement": "The slab's 3 methods with dispersion agree on the sign, and span 0.15 eV, or 20% of r²SCAN+rVV10's value. RPBE, without dispersion, has the same sign as r²SCAN+rVV10."}, {"quantity": "reaction energy with all the products on the surface, from the reactants apart", "eV": {"r²SCAN+rVV10": -0.47, "optB88-vdW": -0.41, "rev-vdW-DF2": -0.26, "RPBE": 0.56}, "agreement": "The slab's 3 methods with dispersion agree on the sign, and span 0.21 eV, or 45% of r²SCAN+rVV10's value. RPBE, without dispersion, has the opposite sign to r²SCAN+rVV10."}, {"quantity": "reaction energy with the by-product in the gas, from the reactants apart", "eV": {"r²SCAN+rVV10": 0.46, "optB88-vdW": 0.53, "rev-vdW-DF2": 0.49, "RPBE": -0.89}, "agreement": "The slab's 3 methods with dispersion agree on the sign, and span 0.07 eV, or 15% of r²SCAN+rVV10's value. RPBE, without dispersion, has the opposite sign to r²SCAN+rVV10."}, {"quantity": "the same, with the product in its settled form", "eV": {"r²SCAN+rVV10": -0.06, "optB88-vdW": 0.05, "rev-vdW-DF2": -0.03, "RPBE": -1.47}, "agreement": "The slab's 3 methods with dispersion disagree on the sign, and span 0.11 eV, about a value near zero. RPBE, without dispersion, has the same sign as r²SCAN+rVV10."}, {"quantity": "desorption energy of the by-product, which includes the surface's relaxation afterwards, with no barrier searched for", "eV": {"r²SCAN+rVV10": 0.94, "optB88-vdW": 0.94, "rev-vdW-DF2": 0.75, "RPBE": -1.44}, "agreement": "The slab's 3 methods with dispersion agree on the sign, and span 0.19 eV, or 20% of r²SCAN+rVV10's value. RPBE, without dispersion, has the opposite sign to r²SCAN+rVV10."}], "notes": ["In optB88-vdW the atoms' moments differ much from r²SCAN+rVV10's in the surface after the step and the settled product.", "In rev-vdW-DF2 the atoms' moments differ much from r²SCAN+rVV10's in the surface after the step and the settled product."], "states": [{"state": "the path's start", "is": "a minimum", "energy_eV": 0.6, "lengths_Å": {"H178–C139": 1.74, "O177–H178": 1.0, "O177–Ta66": 3.2, "C139–Ta66": 2.37, "N140–Ta67": 2.15}, "other_bonds_since_the_reactants": "Ta70–O177 formed, and N54–Ta70 parted"}, {"state": "the saddle", "is": "a saddle", "energy_eV": 0.76, "lengths_Å": {"H178–C139": 1.38, "O177–H178": 1.2, "O177–Ta66": 3.1, "C139–Ta66": 2.66, "N140–Ta67": 2.17}, "angles_deg": {"O177–H178–C139": 156, "Ta66–C139–H178": 62}, "imaginary_wavenumber_per_cm": 1016, "bonded_neighbours_Å": {"Ta66": "N82 2.14, N94 2.20, N50 2.22, N81 2.27, N93 2.27, C139 2.66", "Ta67": "N140 2.17, N95 2.17, N94 2.21, N51 2.26, N83 2.26, N82 2.33", "C139": "N140 1.37, H178 1.38, C138 1.40, Ta66 2.66", "N140": "C141 1.34, C139 1.37, Ta67 2.17", "O177": "H179 0.97, H178 1.20, Ta70 2.10", "H178": "O177 1.20, C139 1.38"}, "bader_charges_e": {"Ta66": 1.91, "Ta67": 1.97, "C139": 0.13, "N140": -1.34, "O177": -1.19, "H178": 0.45}, "work_function_eV": 2.18, "dipole_e_Å": 0.96, "other_bonds_since_the_reactants": "Ta70–O177 formed, and N54–Ta70 parted"}, {"state": "the path's end", "is": "a minimum", "energy_eV": -0.47, "lengths_Å": {"H178–C139": 1.08, "O177–H178": 2.54, "O177–Ta66": 2.26, "C139–Ta66": 3.48, "N140–Ta67": 2.26}, "bonded_neighbours_Å": {"Ta66": "N81 2.13, N82 2.14, N50 2.23, N94 2.31, N93 2.31, O177 2.26", "Ta67": "N95 2.15, N94 2.20, N82 2.24, N140 2.26, N83 2.26, N51 2.26", "C139": "H178 1.08, N140 1.35, C138 1.38", "N140": "C141 1.35, C139 1.35, Ta67 2.26", "O177": "H179 0.97, Ta70 2.18, Ta66 2.26", "H178": "C139 1.08"}, "bader_charges_e": {"Ta66": 1.96, "Ta67": 2.06, "C139": 0.53, "N140": -1.34, "O177": -1.21, "H178": 0.07}, "work_function_eV": 2.17, "dipole_e_Å": 0.98, "other_bonds_since_the_reactants": "Ta70–O177 formed"}, {"state": "the surface after the step", "is": "a minimum", "lengths_Å": {"O177–Ta66": 2.21}, "bonded_neighbours_Å": {"Ta66": "N81 2.13, N82 2.15, N50 2.25, N94 2.30, N93 2.33, O177 2.21", "Ta67": "N51 2.09, N95 2.15, N82 2.18, N94 2.19, N83 2.22", "O177": "H179 0.97, Ta66 2.21, Ta70 2.24"}, "bader_charges_e": {"Ta66": 2.0, "Ta67": 1.96, "O177": -1.21}, "moments_muB": {"cell": 1.38, "Ta66": 0.0, "Ta67": 0.09, "O177": 0.0}, "work_function_eV": 2.32, "dipole_e_Å": 0.9, "other_bonds_since_the_reactants": "Ta70–O177 formed"}, {"state": "the leaving gas", "is": "a molecule of C₅H₅N", "lengths_Å": {"H178–C139": 1.09}, "bonded_neighbours_Å": {"C139": "H178 1.09, N140 1.33, C138 1.39", "N140": "C139 1.33, C141 1.33", "H178": "C139 1.09"}, "bader_charges_e": {"C139": 0.58, "N140": -1.24, "H178": 0.03}, "homo_lumo_gap_eV": {"r²SCAN+rVV10": 4.56}}, {"state": "the settled product", "bonded_neighbours_Å": {"Ta66": "O177 1.97, N82 2.17, N81 2.19, N94 2.23, N93 2.23, N50 2.33", "Ta67": "N51 2.10, N82 2.16, N83 2.19, N94 2.23, N95 2.23", "O177": "H179 0.97, Ta66 1.97"}, "bader_charges_e": {"Ta66": 2.3, "Ta67": 1.91, "O177": -1.21}, "moments_muB": {"cell": 0.75, "Ta66": 0.01, "Ta67": 0.1, "O177": 0.0}, "work_function_eV": 2.32, "dipole_e_Å": 0.88}], "vibrations_at_its_top": {"method": "r²SCAN+rVV10, harmonic, with imaginary wavenumbers written as negative", "moving_atoms": "C5H7NO", "zero_point_energy_less_the_reactants_eV": -0.02, "wavenumbers_per_cm": [3704, 3203, 3186, 3171, 3150, 3098, 1585, 1550, 1508, 1464, 1420, 1354, 1310, 1254, 1242, 1167, 1108, 1087, 1062, 1003, 982, 963, 891, 844, 776, 760, 745, 672, 656, 544, 486, 453, 433, 400, 274, 261, 227, 190, 182, 128, 86, -1024]}, "positions_Å": {"the saddle": "N50 4.66 7.57 8.07; N51 4.64 11.03 8.05; Ta66 4.69 7.88 10.28; Ta67 4.64 10.78 10.29; Ta70 7.88 7.66 10.93; N81 6.24 6.22 10.32; N82 6.35 9.21 10.44; N83 6.17 12.41 10.63; N93 3.23 6.15 10.33; N94 3.01 9.30 10.37; N95 3.17 12.38 10.32; C137 4.48 9.57 15.08; C138 4.61 8.59 14.10; C139 4.66 8.90 12.73; N140 4.55 10.22 12.38; C141 4.32 11.16 13.32; C142 4.33 10.89 14.67; H143 4.50 9.30 16.13; H144 4.74 7.56 14.40; H145 4.12 12.15 12.93; H146 4.19 11.70 15.38; O177 6.66 7.38 12.62; H178 5.66 8.01 12.42; H179 6.40 6.44 12.64", "the surface after the step": "N50 4.61 7.57 8.08; N51 4.66 11.01 8.09; Ta66 4.89 7.78 10.31; Ta67 4.68 10.83 10.17; Ta70 7.70 7.78 10.82; N81 6.25 6.14 10.30; N82 6.30 9.40 10.45; N83 6.19 12.39 10.63; N93 3.24 6.13 10.31; N94 3.15 9.28 10.45; N95 3.18 12.37 10.33; O177 5.97 7.75 12.24; H179 5.94 6.89 12.67"}, "notes_on_the_results": {"doubts": ["The search met a form of the surface 0.18 eV below the one that it began from, and energies count from the lower. A state that doesn't share that form may be too high by about as much.", "The path's start lies 0.75 eV above the adsorbed complex. No path up to it was converged, so a higher saddle may lie there.", "The single point of the surface after the step has a force of 0.26 eV/Å, where the run that made its structure had 0.03. That run had no spin, and the single point has moments.", "The single point of the settled product has a force of 0.28 eV/Å, where the run that made its structure had 0.02. That run had no spin, and the single point has moments."]}}], "rates": {"about": "Rates are by transition-state theory, from each named method's energies on r²SCAN+rVV10's structures, with a value for each temperature. The spread is the range of the methods' logarithms. rev-vdW-DF2 and optB88-vdW are close kin, so their agreement shows little. Gases are ideal, with their translation, rigid rotation, symmetry number and spin. Calculated vibrations are r²SCAN+rVV10's harmonic ones, of the whole molecule and of the surface's light atoms that it engages. A small imaginary one counts as real, and any under 50 cm⁻¹ is raised to that. Every site is taken to cover 0.2 nm², to match the calculated one, to ignore its neighbours and to trap each molecule that strikes it while it's empty. Desorption follows from that by detailed balance. “At once” marks a constant over kT/h, about 10¹³ s⁻¹, where this theory fails and no spread is given. A reaction's rate is how fast an unreacted site is converted for good, if that were its only reaction. A layer's group that leaves as a molecule counts as lost only once it's in the gas. The rate includes the wait for a molecule, so it can't exceed the collisions, and methods that all reach that limit may still differ on the barrier. Tunnelling, other conformers and a weakly bound molecule's free gliding are left out, so the spread isn't the whole error. These are single steps on an ideal face, and not rates of growth.", "celsius": [150, 250, 350, 450], "gas_pressure_Pa": 10, "log10_collisions_with_a_site_per_second": [4.8, 4.7, 4.7, 4.7], "the_whole_molecule": {"vibrations": "calculated", "entropy_of_adsorption_J_per_mol_K_at_250_C_and_1_bar": -119, "desorption": {"log10_rate_constant_per_second": {"r²SCAN+rVV10": ["at once", "at once", "at once", "at once"], "rev-vdW-DF2": ["at once", "at once", "at once", "at once"], "optB88-vdW": ["at once", "at once", "at once", "at once"]}}, "log10_share_of_sites_taken_if_it_did_not_react": {"r²SCAN+rVV10": [-9.6, -9.7, -9.8, -9.8], "rev-vdW-DF2": [-10.7, -10.6, -10.6, -10.5], "optB88-vdW": [-10.2, -10.2, -10.2, -10.2], "spread": [1.1, 0.9, 0.8, 0.7]}}, "reactions": [{"equation": "C₅H₄N* + H₂O → pyridine + OH*", "vibrations": "calculated", "over_its_transition_state_from_the_bound_molecule": {"log10_prefactor_per_second_at_250_C": 11.0, "arrhenius_activation_energy_eV_at_250_C": {"r²SCAN+rVV10": 0.78, "rev-vdW-DF2": 0.83, "optB88-vdW": 0.82}, "log10_rate_constant_per_second": {"r²SCAN+rVV10": [1.8, 3.5, 4.7, 5.6], "rev-vdW-DF2": [1.1, 3.0, 4.3, 5.2], "optB88-vdW": [1.2, 3.1, 4.4, 5.3], "spread": [0.7, 0.5, 0.4, 0.4]}}, "log10_reverse_rate_constant_per_second": {"r²SCAN+rVV10": [0.0, 2.5, 4.2, 5.5], "rev-vdW-DF2": [0.8, 3.1, 4.8, 5.9], "optB88-vdW": [-0.3, 2.2, 4.0, 5.3], "spread": [1.1, 0.9, 0.8, 0.6]}, "desorption_of_its_by_product": {"log10_prefactor_per_second_at_250_C": 18.4, "arrhenius_activation_energy_eV_at_250_C": {"r²SCAN+rVV10": 0.82, "rev-vdW-DF2": 0.63, "optB88-vdW": 0.82}, "log10_rate_constant_per_second": {"r²SCAN+rVV10": [8.6, 10.5, 11.8, 12.6], "rev-vdW-DF2": [10.9, 12.3, "at once", "at once"], "optB88-vdW": [8.6, 10.5, 11.8, 12.6], "spread": [2.3, 1.8, null, null]}}, "log10_chance_that_a_colliding_molecule_reacts_before_it_leaves": {"r²SCAN+rVV10": [-12.6, -10.9, -9.7, -8.9], "rev-vdW-DF2": [-14.4, -12.4, -11.0, -9.9], "optB88-vdW": [-13.7, -11.8, -10.5, -9.5], "spread": [1.8, 1.5, 1.3, 1.0]}, "log10_rate_per_site_per_second": {"r²SCAN+rVV10": [-7.8, -6.2, -5.1, -4.2], "rev-vdW-DF2": [-9.6, -7.6, -6.3, -5.3], "optB88-vdW": [-8.9, -7.1, -5.8, -4.9], "spread": [1.8, 1.4, 1.2, 1.1]}}]}, "notes_on_the_results": {"doubts": ["The layer is crowded, in that its weakest molecule gains up to 0.8 eV less than a lone one in r²SCAN+rVV10. Any one molecule's loss can relieve that, so a fast loss may only thin the layer."]}, "run_times": ["r²SCAN+rVV10 relaxation, with the learned potential PET-MAD choosing the steps, 7 runs (168 to 179 atoms): 1,283 to 5,361 s each on 16 vCPUs (Intel Xeon).", "r²SCAN+rVV10 single point, with a search for lower electronic states, 10 runs (168 to 179 atoms): 982 to 3,636 s each on 32 vCPUs (AMD EPYC, Intel Xeon).", "r²SCAN+rVV10 relaxation of a molecule in the DFT code, with the learned potential PET-MAD choosing the steps, 2 runs (3 to 11 atoms): 14 to 31 s each on 8 vCPUs (AMD EPYC).", "r²SCAN+rVV10 single point of a molecule in the DFT code, with a search for lower electronic states, 2 runs (3 to 11 atoms): 15 to 69 s each on 8 vCPUs (AMD EPYC, Intel Xeon).", "search for the step's paths with the learned potential PET-MAD and D3(BJ) (179 atoms): 4,395 s on 32 vCPUs (Intel Xeon).", "r²SCAN+rVV10 search for saddles and their ends in the DFT code, with the learned potential PET-MAD choosing the steps (179 atoms): 29,236 s on 16 vCPUs (Intel Xeon).", "anneals by molecular dynamics, and relaxations with a learned potential, and not DFT (168 atoms): 72 s on one shared H100.", "rev-vdW-DF2 single point, with a search for lower electronic states, 2 runs (168 to 176 atoms): 573 to 1,058 s each on 32 vCPUs (AMD EPYC).", "optB88-vdW single point, with a search for lower electronic states, 2 runs (168 to 176 atoms): 541 to 1,348 s each on 32 vCPUs (AMD EPYC, Intel Xeon).", "RPBE single point, with a search for lower electronic states, 2 runs (168 to 176 atoms): 659 to 2,872 s each on 32 vCPUs (Intel Xeon).", "rev-vdW-DF2 single point of a molecule in the DFT code, with a search for lower electronic states, 2 runs (3 to 11 atoms): 9 to 17 s each on 8 vCPUs (AMD EPYC).", "optB88-vdW single point of a molecule in the DFT code, with a search for lower electronic states, 2 runs (3 to 11 atoms): 16 to 18 s each on 8 vCPUs (AMD EPYC).", "RPBE single point of a molecule in the DFT code, with a search for lower electronic states, 2 runs (3 to 11 atoms): 6 to 10 s each on 8 vCPUs (AMD EPYC).", "rev-vdW-DF2 single points on 4 structures in the DFT code, with a search for lower electronic states (179 atoms): 2,052 s on 32 vCPUs (AMD EPYC).", "optB88-vdW single points on 4 structures in the DFT code, with a search for lower electronic states (179 atoms): 2,912 s on 32 vCPUs (Intel Xeon).", "RPBE single points on 4 structures in the DFT code, with a search for lower electronic states (179 atoms): 3,290 s on 32 vCPUs (AMD EPYC).", "r²SCAN+rVV10 force constants by finite differences in the DFT code, 6 runs (168 to 179 atoms): 2,324 to 30,263 s each on 16 vCPUs (AMD EPYC, Intel Xeon).", "r²SCAN+rVV10 force constants by finite differences in the DFT code, 2 runs (3 to 11 atoms): 57 to 232 s each on 8 vCPUs (AMD EPYC)."]}